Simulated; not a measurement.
{"formula": "NbNiAu", "space_group": "P-6m2", "property": "Mössbauer parameters", "of": {"nucleus": "197Au"}, "method": {"name": "r²SCAN", "program": "dft", "known_error": "Those of linear gold(I) were 11 to 38% too small, and those of square-planar gold(III) up to 1.9 mm/s off, most of all where the measured one is near zero."}, "notes": ["Spin–orbit coupling is left out, which can move the gradients at and beside Au. In our tests it moved some heavy elements' by next to nothing, and Bi's in Bi₂Se₃ by over half.", "The line was fitted to shifts from −1.47 to +2.45 mm/s, so one outside that range may be further off."], "structure": {"cell": {"a": 4.386, "c": 2.708}, "sites": [["Nb", "1a", 0, 0, 0], ["Ni", "1d", "1/3", "2/3", 0.5], ["Au", "1f", "2/3", "1/3", 0.5]], "relaxed_in": "r²SCAN", "starting_structure": "a calculated one from the Alexandria database"}, "values": {"sites": {"Au": {"isomer_shift_mm_per_s": null, "quadrupole_splitting_mm_per_s": 1.6, "Vzz_1e21_V_per_m2": 15.1, "asymmetry": 0, "Vzz_axis": "along c (towards a neighbouring Au)"}}}, "ground_state": {"method": "r²SCAN", "program": "dft", "energy_above_hull_meV_per_atom": 99, "magnetic_order": "none", "kind_of_order_is_decided_in_this_method": false}, "notes_on_the_results": {"notes": ["The parameters are for atoms at rest. Velocities are for the γ ray of 77.3 keV. The splitting has the sign of eQVzz, for the ground level's tabulated quadrupole moment Q of +547 mb (Stone, IAEA, INDC(NDS)-0833, 2021).", "At Au the isomer shift comes out as +4.15 mm/s.", "By Löwdin's projections in the DFT code, Au's d orbitals hold 9.52 electrons, and dxy + dx²−y² − (dxz + dyz)/2 − dz² is −0.04, with z along the axis of Vzz. These counts move charge from anions to cations, so they compare only between sites with like neighbours, and to about 0.03 electron. A positive imbalance makes Vzz more positive, but uneven p orbitals, which aren't counted, often outweigh it.", "The isomer shift is against a source in Pt, from the density at the nucleus by a straight line that is fitted to the measured shifts of 12 sites. It misses those by nearly a fifth of their range, so the shift isn't given as a value."]}, "run_times": {"this_property": ["r²SCAN single point with electric field gradients (3 atoms, 27,716 k-points): 42 s on 4 vCPUs (AMD EPYC).", "r²SCAN single point with electric field gradients on a coarser k-mesh as a check (3 atoms, 10,830 k-points): 32 s on 4 vCPUs (Intel Xeon).", "r²SCAN single point (3 atoms, 5,400 k-points): 32 s on 4 vCPUs (Intel Xeon).", "Together these used 7.1 vCPU-minutes."]}}